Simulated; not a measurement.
{"formula": "Co2FeSi", "space_group": "Fm-3m", "property": "dilute substitutional solute", "of": {"solute": "Bi"}, "method": {"name": "r²SCAN supercell, relaxed in a fixed cell and corrected for its strain", "program": "dft", "known_error": "In pure non-magnetic metals, plain r²SCAN missed 22 measured heats of solution by 0.13 eV on average and up to 0.5, 32 changes of volume by 0.6 Å³ and up to 3.8, with transition metals' the worst, and 18 bindings with a vacancy by 0.07 eV and up to 0.2, and all three heats at saturation were 0.3 to 0.7 eV too high; no compound was checked; no magnet was checked in this functional."}, "notes": ["One atom of Bi took the place of one of Si or Fe or Co in a ferromagnetic supercell of 64 atoms that repeats every 9.7 Å, and the atoms were relaxed in the fixed cell. Each of three unlike sites was calculated.", "The remaining notes are on the crystal's structure and ground state.", "r²SCAN can give a metal moments that are too large, or that the real one lacks, and can choose the wrong order."], "structure": {"cell": {"a": 5.6}, "sites": [["Co", "8c", 0.25, 0.25, 0.25], ["Fe", "4a", 0, 0, 0], ["Si", "4b", 0.5, 0.5, 0.5]], "relaxed_in": "r²SCAN", "starting_structure": "a calculated one from the Materials Project"}, "values": {"replaces": "Si", "heat_of_solution_from_its_element_eV": 3.21, "chemical_potential_of_the_replaced_atom_for_that_heat_from_its_element_eV": -1.23, "heat_of_solution_at_saturation_eV": 3.21, "change_of_volume_Å3_per_solute_atom": 14.1}, "ground_state": {"method": "r²SCAN", "program": "dft", "energy_above_hull_meV_per_atom": 0, "magnetic_order": "ferromagnetic"}, "notes_on_the_results": {"notes": ["Its heat of solution on Si is 3.21 eV, counted from rhombohedral Bi (space group R-3m). That is for the growth of the host that favours the solute most, with a chemical potential, counted from the element at 0 K, of −1.23 eV for Si, in equilibrium with elemental Co and solid Fe₃Co₄ from Alexandria. The heat would be 4.61 eV on Fe and 7.30 eV on Co, in the growth that favours each. So those differences needn't be site preferences. The Bi prefers the site of Si to that of Fe by 1.64 eV where the host is grown poorest in Si, and the site of Si to that of Fe by 1.10 eV where it is poorest in Fe or Co. None of the compounds of Bi that were calculated would form first in that growth, so the heat at saturation is the same. The higher the heat at saturation, the less dissolves.", "With the Bi on Si, relaxing moves the nearest atoms: 8 Co by 0.11 Å outwards; 6 Fe by 0.06 Å outwards. The Bi stays on the site, and as nearest neighbours has 8 Co at 2.53 Å and 6 Fe at 2.86 Å. By the cell's stress and the host's bulk modulus, each atom of Bi would swell the crystal by 14.1 Å³, or 128% of a mean atom's volume. For the fixed cell's strain, 0.13 eV has been taken off its energy there. For a large misfit, larger cells changed the heats by up to 0.2 eV in our three tests, and may change them by more. The Bi has next to no moment. It changes the crystal's net moment by +0.44 μB.", "On Fe the Bi would change the volume by +14.7 Å³, and has 8 Co at 2.52 Å and 6 Si at 2.91 Å. On Co it would change the volume by +19.4 Å³, and has 4 Fe at 2.53 Å, 4 Si at 2.67 Å and 6 Co at 2.84 Å.", "No site between the atoms was calculated. Each cell was relaxed again after the Bi had been pushed 0.3 Å off its place, so that no symmetry could hold it. That gained no more than 0.02 eV. A lower form may still have been missed. Zero-point motion and the entropy of vibrations are left out."]}, "run_times": {"this_property": ["Choice of a supercell: 3 s on 16 vCPUs (AMD EPYC).", "r²SCAN single point, 3 runs (4 atoms, 3,456 k-points, spin-polarised): 11 to 13 s each on 4 vCPUs (AMD EPYC), summing to 36 s.", "r²SCAN single point, 3 runs (64 atoms, 6×6×6 k-mesh, spin-polarised): 75 s to 2.0 min each on 16 vCPUs, summing to 4.9 min.", "r²SCAN relaxation in a fixed cell, 9 runs (64 atoms, 3×3×3 k-mesh, spin-polarised): from 25 s (4 steps) to 4.0 min (5 steps) on 16 vCPUs, summing to 15 min.", "Together these used 5.3 vCPU-hours.", "Its runs, timed or not, include those on the perfect crystal, but not any shared ones behind its elements' energies and its competing phases."]}}